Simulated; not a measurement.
{"formula": "Bi3InO6", "space_group": "R-3", "property": "point defect", "of": {"defect": "Pb on Bi's site"}, "method": {"name": "r²SCAN supercell at one k-point, searched from several starting structures in PBEsol, relaxed in VASP, given its energies by single points in our DFT code, corrected for its size, and set against HSE06's band edges", "program": "VASP 6.6.1 for the supercells' structures, with our DFT code for their energies, our DFT code for the band edges and the permittivity, and pydefect 0.10.1 for the correction", "known_error": "Twenty-four acceptors' levels were 0.26 eV from measured ones on average, and mostly too deep; formation energies were 0.5 eV off for Schottky and Frenkel pairs, nearly all in halides, and a like calculation of neutral oxygen vacancies was 0.8 eV off. All those tests but the oxygen vacancies' had VASP's energies for the supercells, and not our DFT code's. The cells weren't relaxed again in our DFT code, which would usually change the energies only slightly."}, "notes": ["Charges from +1 to −1 were calculated, in a supercell of 60 atoms whose images lie 10.3 Å apart. There, at one mean-value k-point, away from Γ, VASP relaxed nine defect structures with PBEsol, and then, with r²SCAN, the best at each charge that the defect held. A relaxation stops, often at its first step in the second functional, once it is predicted to gain under 4 meV more in the first or 8 meV in the second, and that gain is counted. One that runs out of steps may have up to 50 meV left. The size correction (after Kumagai and Oba) uses a static permittivity of 15 to 28 by axis.", "Spin–orbit coupling is left out, and could move a level in the 6p shell of Pb by half an eV or more, though hardly one in its 6s shell.", "Only the nearest neighbours are listed, so longer bonds may be left out. In such a compound of Bi, HSE06's gap may be too wide as well as too narrow, and the levels' depths err with it. The edges' error also passes into the formation energies of charged states, and of those with a shallow or localised carrier.", "The remaining notes are on the crystal's structure and ground state.", "With spin–orbit coupling a gap in r²SCAN is usually too narrow, so it needn't be nearer the real one than the gap without."], "caution": "Some of these results are doubtful; see the notes after them.", "values": {"host_band_gap_eV": 3.38, "stable_charges": [1, -1], "transition_levels": [{"charges": "+1/-1", "above_valence_band_eV": 1.09, "below_conduction_band_eV": 2.29}], "formation_energy_with_fermi_level_at_valence_band_top_eV": {"+1": -0.46, "-1": 1.73}, "formation_energy_with_fermi_level_in_mid_gap_eV": 0.03, "growth_for_these_energies": {"favours_the_defect": "most", "chemical_potentials_from_elements_at_0_K_eV": {"Pb": -1.4, "Bi": -1.56}, "in_equilibrium_with": ["the phases into which the crystal would decompose, in its place", "O₂ gas at 1000 K and 1 bar", "solid Bi₂O₃ from the Materials Project", "solid PbO from the Materials Project"]}}, "structure": {"cell": {"a": 10.327, "c": 10.749}, "sites": [["Bi", "18f", 0.05, 0.2571, 0.2031], ["In", "3a", 0, 0, 0], ["In", "3b", 0, 0, 0.5], ["O", "18f", 0.0202, 0.1725, 0.8715], ["O", "18f", 0.0562, 0.2017, 0.3936]], "relaxed_in": "r²SCAN", "starting_structure": "a calculated one from the Alexandria database"}, "ground_state": {"method": "r²SCAN", "program": "our DFT code", "energy_above_hull_meV_per_atom": 59, "magnetic_order": "none"}, "notes_on_the_results": {"notes": ["Aligned by the mean electrostatic potential, HSE06's valence-band top lies 0.45 eV below r²SCAN's, and its conduction-band bottom 0.21 eV above r²SCAN's, whose gap is 2.72 eV with the supercell's settings. These values leave out spin–orbit coupling, which narrows the ground state's gap by 0.23 eV. Unless it is said below, a deep level stays put while those edges move, so its depth changes by that edge's shift.", "The formation energies and levels are from single points in our DFT code with r²SCAN, at the same k-point, on the structures that VASP relaxed: the perfect cell's and the defect's at charges of +1, 0 and −1, and also as the trapped hole distorts it. The elements' energies are our DFT code's too, as the chemical potentials are. The structures, the spins, the orbitals that decide which states count and the relaxation that follows a capture are VASP's. So are r²SCAN's own gap and band edges above.", "The level (+1/−1) takes more than one electron at once (negative U), and there the charge 0 lies 0.13 eV higher with its hole self-trapped (and its self-interaction taken out).", "At a charge of −1, it has 5 O at 2.31 to 2.69 Å, where Bi had 5 O at 2.14 to 2.72 Å. At a charge of +1, it has 6 O at 2.17 to 2.38 Å, where Bi had 4 O at 2.14 to 2.42 Å.", "These energies put the crystal 59 meV per atom above its competing phases of other formulas, so it is taken as level with them, which narrows the chemical potentials' range or fixes them.", "The following capture's numbers are only for information, and aren't settled, since one of its two states is never stable. At a charge of 0 the defect can capture an electron from the conduction-band bottom, which frees 2.42 eV. The atoms then move, by 3.0 amu^½ Å in mass-weighted distance, and give 0.90 eV to phonons, so the emission peaks at 1.52 eV. Of that relaxation, 0.30 eV is the correction for the cell's size, mostly for the ions' polarisation beyond it. The motion and its forces are only those within the cell. By the forces that set off that motion, the phonons' mean energy is 50 meV, and so the Huang–Rhys factor is 18. That makes the band 0.50 eV wide at half its height in the cold, and 0.58 eV at 300 K. The two states' parabolas cross 0.64 eV up, which is the classical barrier to capture without light. Any error in HSE06's gap passes into these energies. This capture is at the level (0/−1), 0.96 eV above the valence-band top and 2.42 eV below the conduction-band bottom. That isn't among the levels above, since the state at a charge of 0 misses being stable by 0.13 eV where it comes nearest. In that state the hole traps itself. 29% of its orbital is on one Pb, with 55% in all on six O nearby. The Pb's 4 bonds to O, of 2.31 to 2.60 Å, shorten by between 0.08 and 0.14 Å.", "With the Fermi level at the valence-band top, the formation energy is 0.76 eV at a charge of 0. By these runs that charge is never stable.", "O₂ is taken as no richer than at 1000 K and 1 bar, and all else is at 0 K. With the Fermi level less than 0.46 eV above the valence-band top, or less than 1.66 eV below the conduction-band bottom, its energy is below zero, so it would form until it had pushed the Fermi level back. No growth is in equilibrium with so unstable a crystal. Its own atoms' chemical potentials are on average 0.06 eV higher than those that are used, and one element's may be many times that, which would shift the formation energies, but not the levels.", "The remaining notes are on the crystal's structure and ground state.", "Without spin–orbit coupling, a wide gap in r²SCAN of an oxide of Bi is typically within about 10% of the measured edge of absorption."]}, "run_times": {"this_property": ["Our DFT code, r²SCAN single point, 6 runs: from 14 s (20 atoms, 54 k-points) to 80 s (60 atoms, 1 k-point, spin-polarised) on 4 vCPUs (Intel Xeon), summing to 4.2 min.", "Our DFT code, HSE06 single point with band energies (20 atoms, 54 k-points, bands at 3 k-points): 2.9 min on 16 vCPUs (AMD EPYC).", "Our DFT code, r²SCAN single point with band energies, 2 runs (20 atoms, 81 k-points): 11 s (bands at 4 k-points) and 35 s (bands at 13 k-points) on 4 vCPUs (Intel Xeon).", "Our DFT code, r²SCAN DFPT Γ-point phonons, permittivity and Born charges with their ground state (20 atoms, 54 k-points, further k-points of its own for the field's response): 74 s on 16 vCPUs (AMD EPYC).", "pydefect, finite-size charge corrections, 16 runs: 2 to 5 s each on 4 vCPUs (Intel Xeon), summing to 38 s.", "Its runs, timed or not, include those on the perfect crystal, and any on an element, but not those behind its hull of competing phases."]}}